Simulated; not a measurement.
{"formula": "C15H14N2O4", "space_group": "C2/c", "property": "relaxed structure and formation energy", "method": {"name": "r²SCAN+rVV10", "program": "dft", "known_error": "On molecular and organic crystals with hydrogen in our tests, none with a Hubbard U, it put 14 formation energies 0.1 eV per atom below their measured enthalpies, and made volumes 5% too small, on average. Its competing phases and elements may have used any of our builds. Put on one zero, their energies agreed within 0.13 meV per atom in nine of ten, but about one magnetic run in fifty ended in another state."}, "notes": ["The hull is built from a list of measured and predicted phases of these elements, in the same method. Most of those were relaxed by a learned potential and then loosely by DFT, which in a few left the potential's cell as it was.", "The formation energy leaves out zero-point energy, which matters with so much hydrogen.", "The cohesive energy is relative to free atoms, and not to free molecules.", "An organic compound can lie far above the hull and still keep, since its bonds change only over high barriers.", "The groups are judged by their atoms' distances, and leave out bonds to metals.", "A label such as C1 counts that element's sites, in the structure's order.", "The formation energy is relative to graphite, H₂ molecules, O₂ molecules and N₂ molecules.", "Our list of phases has no other structure of this formula, so none was compared.", "In a crystal of molecules, the gap in r²SCAN+rVV10 was typically 35 to 45% narrower than by G₀W₀ in our tests."], "values": {"formation_energy_eV_per_atom": -0.225, "energy_above_hull_meV_per_atom": 228, "cohesive_energy_eV_per_atom": 5.06, "band_gap_eV": 3.22, "gap_is_direct": true, "least_direct_gap_eV": 3.22, "density_g_per_cm3": 1.5, "volume_Å3_per_atom": 9.07, "magnetic_order": "none", "covalent_groups_of_non_metals_per_formula_unit": {"C15H14N2O4": 1}, "dimensions_of_bonding": 0, "is_polar": false, "nearest_neighbours_Å": {"C–H": 1.08, "C–O": 1.21, "C–N": 1.34, "C–C": 1.39}, "neighbours": {"C1": "2 H at 1.09 Å (107° apart) and 2 C at 1.51 Å (C–C–C 115°)", "C2": "2 H at 1.09 Å (108° apart), 1 O at 1.45 Å and 1 C at 1.51 Å (O–C–C 109°)", "C3": "2 O at 1.21 and 1.34 Å (124° apart) and 1 C at 1.49 Å", "C4": "3 C (2 at 1.39 and 1 at 1.49 Å)", "C5 and C6": "1 H at 1.08 Å and 2 C at 1.39 Å (C–C–C 118 to 119°)", "C7 and C8": "1 H at 1.09 Å, 1 N at 1.34 Å and 1 C at 1.39 Å (N–C–C 123°)", "H1, H2, H3, H4, H5, H6 and H7": "1 C at 1.08 to 1.09 Å", "O1": "2 C at 1.34 and 1.45 Å (115° apart)", "O2": "1 C at 1.21 Å", "N": "2 C at 1.34 Å (118° apart)"}, "lowest_mixture_of_other_formulas": [{"formula": "C", "share_of_atoms": 0.429}, {"formula": "NH3·H2O", "space_group": "Pbca", "share_of_atoms": 0.4, "formation_energy_eV_per_atom": -0.675}, {"formula": "H2O", "space_group": "R-3", "share_of_atoms": 0.171, "formation_energy_eV_per_atom": -1.067, "structure_is_from": "the Materials Project"}], "energy_above_that_mixture_meV_per_atom": 228}, "structure": {"cell": {"a": 22.305, "b": 4.879, "c": 11.774, "beta": 97.55}, "sites": [["C", "4e", 0, 0.0798, 0.25], ["C", "8f", 0.0141, 0.0858, 0.8583], ["C", "8f", 0.0846, 0.4131, 0.9395], ["C", "8f", 0.1319, 0.3856, 0.4178], ["C", "8f", 0.1511, 0.1938, 0.5022], ["C", "8f", 0.1575, 0.3796, 0.316], ["C", "8f", 0.1943, 0.0027, 0.481], ["C", "8f", 0.2014, 0.1839, 0.3041], ["H", "8f", 0.0242, 0.2106, 0.6238], ["H", "8f", 0.0273, 0.0472, 0.4315], ["H", "8f", 0.038, 0.2131, 0.2377], ["H", "8f", 0.1319, 0.1917, 0.5821], ["H", "8f", 0.1437, 0.5235, 0.2477], ["H", "8f", 0.2098, 0.1533, 0.044], ["H", "8f", 0.2236, 0.1803, 0.2273], ["O", "8f", 0.0636, 0.2713, 0.8456], ["O", "8f", 0.0669, 0.384, 0.032], ["N", "8f", 0.2195, -0.0029, 0.3842]], "relaxed_in": "r²SCAN+rVV10", "before_relaxation": {"source": "a measured one from the Crystallography Open Database", "space_group": "C2/c", "cell": {"a": 23.022, "b": 4.934, "c": 11.96, "beta": 98.12}, "sites": [["C", "4e", 0, 0.0584, 0.25], ["C", "8f", 0.0143, 0.1057, 0.8572], ["C", "8f", 0.0854, 0.4231, 0.9375], ["C", "8f", 0.1318, 0.3801, 0.4154], ["C", "8f", 0.1525, 0.1948, 0.4989], ["C", "8f", 0.1554, 0.3735, 0.315], ["C", "8f", 0.1947, 0.0107, 0.4778], ["C", "8f", 0.1981, 0.1843, 0.3025], ["H", "8f", 0.0204, 0.2129, 0.6291], ["H", "8f", 0.0252, 0.0166, 0.4225], ["H", "8f", 0.0339, 0.1769, 0.2421], ["H", "8f", 0.1379, 0.1949, 0.5693], ["H", "8f", 0.1423, 0.4971, 0.2559], ["H", "8f", 0.2079, 0.1177, 0.0349], ["H", "8f", 0.2143, 0.1832, 0.2337], ["O", "8f", 0.0631, 0.2862, 0.8443], ["O", "8f", 0.0692, 0.3936, 0.0288], ["N", "8f", 0.2182, 0.0018, 0.3818]]}}, "measured": ["Measured at 173 K: a = 23.022 Å, b = 4.934 Å, c = 11.960 Å and β = 98.12° (Brito et al., Acta Crystallographica E, 2010; COD 2225842). The relaxed volume is 5.6% smaller. In the measured cell, the relaxed fractional coordinates put every atom but H within 0.11 Å of its measured place, and every H within 0.24 Å. A measured place of H is often rough, above all where it was found with X-rays, which hardly see H and put it too near the atom that it is bonded to."], "notes_on_the_results": {"notes": ["DFT reaches this structure both by itself and after a learned potential has taken the relaxation's first steps. No distortion of lower symmetry was looked for, except any that an order of spins or orbitals brings, so the crystal may be unstable against one.", "Its volume ends 6% smaller than in the measured structure from which it began. The calculation leaves out thermal and zero-point expansion.", "The strongest bonds, judged by their lengths, form separate C₁₅H₁₄O₄N₂ groups, and the shortest contact between those is H–H at 2.14 Å. Between atoms other than H it is C–C at 3.17 Å.", "No moments survive from a start with parallel spins.", "The band gap is direct, at Γ. The valence bands are as high at a point near k = (0.11, 0.11, 0), to within 0.01 eV. Here k is in the reciprocal axes of the conventional cell."]}, "run_times": {"relaxation_and_ground_state": ["The learned potential PET-MAD, first guess at the structure, which DFT may not use (70 atoms): 26 s on 4 vCPUs (Intel Xeon).", "r²SCAN+rVV10 single point, 2 runs (70 atoms, 25 k-points, spin-polarised): 20 to 21 s each on 16 vCPUs (Intel Xeon).", "r²SCAN+rVV10 relaxation, 4 runs (70 atoms): from 22 s (10 k-points, 10 steps) to 56 s (80 k-points, 2 steps) on 16 vCPUs (Intel Xeon), summing to 2.4 min.", "r²SCAN+rVV10 single point with band energies, 2 runs (70 atoms, 25 k-points): 25 s (bands at 20 k-points) and 40 s (bands at 61 k-points) on 16 vCPUs (Intel Xeon).", "Together these used 69 vCPU-minutes."]}}